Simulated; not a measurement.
{"fragment": "Si", "formula": "Si", "face": "CsCl-type RuSi(110)", "about": "Part of a network of reactions for the thermal atomic layer deposition of RuSi on itself. The slab was cut from the crystal at rev-vdW-DF2's lattice (a = 2.931 Å), and is 6.3 Å thick, with its lowest 50% of atoms held and Ru and Si outermost. In rev-vdW-DF2 it had the lowest surface energy of 8 endings of 5 low-index faces that aren't polar, each in its smallest cell, at chemical potentials midway between those of the film's equilibria with its two neighbouring solids. In rev-vdW-DF2's tests of this slab with Cl, CO and an adatom, a finer k-mesh than the energies' moved an energy of adsorption by up to 0.03 eV (1.5%), a wider cell (where the site was the same) by 0.02 eV (1.1%), and more held layers by 0.04 eV (2.2%), where the percentages are of those energies' mean size. The film is taken to be this form of the crystal, though it may grow in another, or be amorphous.", "method": "Plane-wave PAW DFT. rev-vdW-DF2 made the structures and vibrations, from starts that learned potentials proposed, and r²SCAN+rVV10, optB88-vdW and RPBE are single points on those structures. optB88-vdW is close kin to rev-vdW-DF2, so their agreement shows little, and RPBE has no dispersion, so it binds large fragments too weakly. A star marks what is adsorbed. Each fragment is alone in its cell on a clean face, where a film that grows is crowded and rough. Energies are electronic, with no zero-point energy unless they say so. The slab is Ru32Si32, with its lowest 32 atoms held, in a cell of 0.97 nm² by 20 Å, with a dipole correction. Its k-mesh is 2×2 shifted for structures and 3×3 for energies, which are extrapolated from a Gaussian smearing of 0.2 eV. Each energy had a search for lower electronic states. rev-vdW-DF2's also tested for a magnet, and the other methods have spin only where it found one. Free molecules and solids were relaxed in rev-vdW-DF2 too, in cells and meshes of their own, and each method has one cutoff for them and the slab. Atoms count as bonded within 1.22 times the sum of their covalent radii plus 0.1 Å, and hollows of different stacking aren't told apart. Wavenumbers are with the slab held still, so by the reduced mass the stretch of a bond to one of its atoms is too low, by up to about half where that atom is much the lighter.", "search": "The learned potential PET-MAD relaxed 32 starts, which were made by docking it at random sites. Another learned potential relaxed 48 more starts. DFT relaxed 2 of the proposed structures.", "known_errors": ["Against 9 binding energies of H, O and small molecules on Ru, Rh and Ir, derived from measurements, the mean absolute error was 0.33 eV (29% of the mean size) in rev-vdW-DF2, 0.49 (43%) in r²SCAN+rVV10, 0.33 (29%) in optB88-vdW and 0.29 (25%) in RPBE. In rev-vdW-DF2, all of them were too strong. RPBE's error is mostly that of NH₃ and two alkanes, which it binds too weakly or not at all. In rev-vdW-DF2, 7 differences between them of over 0.2 eV (0.61 on average) were 25% off, and 100% had the right sign. So rev-vdW-DF2 missed our pass mark (0.2 eV and 25%, with differences under 50% off and 85% right in sign). Trends between faces are barely tested. No measured case had a halogen, a precursor or a large ligand, or was on Mo or a compound.", "No measured case had B, Si, P, a bare cluster or a C–C scission, and the error in an energy of formation grows with each atom.", "A random 75 early fragments were searched again, about three times as hard and from another seed. In rev-vdW-DF2 that found a state over 0.1 eV lower (3% of a mean formation energy) in 6 of them, by at most 0.8 eV. The larger ones among them had had about 50 to 65 starts on PET-MAD, where later ones have 112."], "formation_energy_eV": {"reaction": "SiH4(g) → Si* + 2 H2(g)", "rev-vdW-DF2": -0.08, "r²SCAN+rVV10": 0.08, "optB88-vdW": 0.05, "RPBE": 0.26, "range": "0.34 eV, 289% of their mean size (0.16 eV without RPBE)", "signs": "differ"}, "in_rev-vdW-DF2": {"bonded": "Si to 2 Ru and 2 Si", "bonds_to_the_slab_Å": {"Si1–Ru(s)": [2.34, 2.34], "Si1–Si(s)": [2.81, 2.81]}, "bader_charge_e": 0.52, "work_function_eV": {"clean": 5.14, "with_it": 5.01}, "d_band_centre_of_the_bonded_atoms_when_clean_eV": -1.33, "largest_move_of_a_slab_atom_Å": 0.1, "wavenumbers_cm-1": "75 233 311", "poses_and_their_eV_above_it_on_the_structures_mesh": [["Si to 2 Ru and 2 Si", 0.0], ["Si to 2 Ru and 2 Si", 0.24]], "structure_Å": "Si1 0.00 0.00 1.75; Si(s) -1.76 1.24 -0.06; Si(s) 1.75 -1.24 -0.06; Ru(s) -0.86 -1.21 -0.06; Ru(s) 0.85 1.21 -0.06"}, "run_times": ["a search for a fragment's poses with the learned potential PET-MAD (65 atoms): 58 s on 16 vCPUs (AMD EPYC).", "relaxations with a learned potential, and not DFT (65 atoms): 3 s on one shared H100.", "rev-vdW-DF2 relaxation of a slab, 3 runs (64 to 65 atoms): 22 to 34 s each on 16 vCPUs (AMD EPYC).", "rev-vdW-DF2 single point on a slab, with a search for lower electronic states, 3 runs (64 to 65 atoms): 17 to 189 s each on 16 vCPUs (AMD EPYC).", "r²SCAN+rVV10 single point on a slab, with a search for lower electronic states, 2 runs (64 to 65 atoms): 85 to 117 s each on 16 vCPUs (AMD EPYC, Intel Xeon).", "optB88-vdW single point on a slab, with a search for lower electronic states, 2 runs (64 to 65 atoms): 28 to 30 s each on 16 vCPUs (AMD EPYC).", "RPBE single point on a slab, with a search for lower electronic states, 2 runs (64 to 65 atoms): 23 to 24 s each on 16 vCPUs (AMD EPYC).", "rev-vdW-DF2 force constants of an adsorbate by finite differences in the DFT code (65 atoms): 74 s on 16 vCPUs (AMD EPYC)."]}